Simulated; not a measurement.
{"formula": "KNaSO4", "space_group": "P3m1", "property": "relaxed structure and formation energy", "method": {"name": "r²SCAN", "program": "dft", "known_error": "On oxides and halides in our tests, it missed measured formation enthalpies by 0.07 eV per atom and volumes by 1% on average. Its competing phases and elements may have used any of our builds. Put on one zero, their energies agreed within 0.13 meV per atom in nine of ten, but about one magnetic run in fifty ended in another state."}, "notes": ["The hull is built from a list of measured and predicted phases of these elements, in the same method. Most of those were relaxed by a learned potential and then loosely by DFT, which in a few left the potential's cell as it was.", "A label such as K1 counts that element's sites, in the structure's order.", "The formation energy is relative to bcc K, bcc Na, orthorhombic S₈ and O₂ molecules.", "The gap in r²SCAN is typically 20 to 30% too narrow, by our tests."], "caution": "Some of these results are doubtful; see the notes after them.", "structure": {"cell": {"a": 5.581, "c": 7.16}, "sites": [["K", "1a", 0, 0, 0], ["K", "1b", "1/3", "2/3", 0.3328], ["Na", "1a", 0, 0, 0.4988], ["Na", "1c", "2/3", "1/3", 0.7011], ["S", "1b", "1/3", "2/3", 0.7718], ["S", "1c", "2/3", "1/3", 0.2258], ["O", "1b", "1/3", "2/3", 0.9756], ["O", "1c", "2/3", "1/3", 0.0205], ["O", "3d", 0.1891, 0.8109, 0.6981], ["O", "3d", 0.8107, 0.1893, 0.2984]], "relaxed_in": "r²SCAN", "before_relaxation": {"source": "a calculated one from the Materials Project", "space_group": "P3m1", "cell": {"a": 5.696, "c": 7.285}, "sites": [["K", "1a", 0, 0, 0], ["K", "1b", "1/3", "2/3", 0.3248], ["Na", "1a", 0, 0, 0.5], ["Na", "1c", "2/3", "1/3", 0.7], ["S", "1b", "1/3", "2/3", 0.7683], ["S", "1c", "2/3", "1/3", 0.2298], ["O", "1b", "1/3", "2/3", 0.97], ["O", "1c", "2/3", "1/3", 0.0266], ["O", "3d", 0.1907, 0.8093, 0.6958], ["O", "3d", 0.8091, 0.1909, 0.3017]]}}, "values": {"formation_energy_eV_per_atom": -1.997, "energy_above_hull_meV_per_atom": 14, "cohesive_energy_eV_per_atom": 4.32, "band_gap_eV": 6.01, "gap_is_direct": false, "least_direct_gap_eV": 6.07, "density_g_per_cm3": 2.72, "volume_Å3_per_atom": 13.79, "magnetic_order": "none", "dimensions_of_bonding": 3, "is_polar": true, "nearest_neighbours_Å": {"S–O": 1.46, "Na–O": 2.29, "K–O": 2.56}, "neighbours": {"K1": "12 O (3 at 2.81, 3 at 2.83 and 6 at 3.23 Å)", "K2": "10 O (1 at 2.56, 6 at 2.81 and 3 at 2.96 Å)", "Na1": "6 O (3 at 2.32 and 3 at 2.33 Å) [NaO₆ octahedron, angles 86 to 94°]", "Na2": "10 O (1 at 2.29, 6 at 2.80 and 3 at 3.20 Å) [3 more O at 3.77 Å]", "S1 and S2": "4 O at 1.46 to 1.49 Å", "O1": "1 S at 1.46 Å and 4 K (1 at 2.56 and 3 at 3.23 Å)", "O2": "1 S at 1.47 Å, 1 Na at 2.29 Å and 3 K at 3.23 Å", "O3": "1 S at 1.49 Å, 3 Na (1 at 2.32 and 2 at 2.80 Å) and 2 K at 2.83 and 2.96 Å", "O4": "1 S at 1.49 Å, 2 Na at 2.33 and 3.20 Å and 3 K at 2.81 Å"}, "shortest_distances_of_other_pairs_Å": {"K–S": 3.14, "Na–S": 3.26, "K–Na": 3.43, "Na–Na": 3.53}, "lowest_mixture_of_other_formulas": [{"formula": "K3Na(SO4)2", "space_group": "P-3m1", "share_of_atoms": 0.667, "formation_energy_eV_per_atom": -2.032, "structure_is_from": "the Materials Project"}, {"formula": "Na2SO4", "space_group": "Fddd", "share_of_atoms": 0.333, "formation_energy_eV_per_atom": -1.969, "structure_is_from": "the Materials Project"}], "energy_above_that_mixture_meV_per_atom": 14}, "measured": ["The measured refractive index is 1.494, for light polarised along c, on a powder (Swanson et al., NBS Monograph 25, Section 6, 1968).", "The measured refractive index is 1.49, for light polarised in the basal plane, on a powder (Swanson et al., NBS Monograph 25, Section 6, 1968).", "Measured: volume 13.96 Å³/atom (diffraction)."], "notes_on_the_results": {"notes": ["A learned potential took the relaxation's first steps, and DFT finished it. Its relaxation looked for no distortion of lower symmetry, except any that an order of spins or orbitals brings. A separate calculation of its harmonic phonons, in the same method, gave an imaginary mode. That may mean that the crystal would distort at 0 K. These values are for the structure as given.", "Through its 6 O, Na1 shares faces with 3 Na, and corners with 6 S. Through its 10 O, Na2 shares faces with 3 Na and 1 S, edges with 3 S, and corners with 6 Na and 1 S. Through its 4 O, S1 shares edges with 3 Na, and corners with 3 Na. Through its 4 O, S2 shares a face with 1 Na, and corners with 4 Na. That count leaves out K.", "Another structure of this formula, one from the Materials Project in space group P-3m1, lies 20 meV per atom above the crystal.", "The relaxed crystal is itself among the listed phases, one from the Materials Project, and the Materials Project or the COD lists a sample in its space group.", "No moments survive from a start with parallel spins.", "The band gap is indirect, from A to Γ. The least direct gap lies at Γ."]}, "run_times": {"relaxation_and_ground_state": ["r²SCAN single point, 2 runs (14 atoms): 15 s (243 k-points) and 17 s (4×4×4 k-mesh, spin-polarised) on 4 vCPUs (AMD EPYC).", "r²SCAN relaxation (14 atoms, 4×4×4 k-mesh, 5 steps): 18 s on 4 vCPUs (AMD EPYC).", "r²SCAN single point with band energies, 2 runs (14 atoms, 4×4×4 k-mesh): 13 s (bands at 18 k-points) and 23 s (bands at 39 k-points) on 4 vCPUs (AMD EPYC).", "Together these used 5.7 vCPU-minutes."]}}